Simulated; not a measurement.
{"formula": "Pd3Ag2Sb2", "space_group": "R-3m", "property": "orbital make-up of the electronic states", "method": {"name": "r²SCAN, with Löwdin's projections of the states", "program": "our DFT code", "known_error": "In our tests on 61 crystals, our DFT code and VASP agreed within 0.05 eV on a centre and 1 point on a share nine times in ten, but another choice of orbitals often changes a share by 10 to 60% of itself, and typically moves a centre by 0.1 eV, or by 0.3 for an early metal's d and 0.7 for a metal's p."}, "notes": ["Our DFT code projects the states on free atoms' orbitals, made orthogonal by Löwdin's method, and our own script averages over energy, so counts and shares are approximate.", "A shell's centre is the mean energy of the middle 80% of its filled states, over all its element's atoms, and its marks are the means around their 10% and 90% points. Its count includes its share of the bonds, so a formally empty shell has one too.", "Energies are from the Fermi level, and states are counted down to −12 eV, or −17 for Sb 5s and Sb 5p. A shell may have gaps between its marks, so its centre is a mean and needn't be a level. Weight in a distant band can pull a mark far out, and the centre too.", "Densities of states are of both spins, and are converged to about 5%, except beside narrow peaks and in dips. Those at the Fermi level are averaged over about 0.1 eV, so beside a steep edge they take in its tail.", "The rest of the states lies in shells that aren't named, such as most elements' outer s, or in no orbital, as between the atoms. Most metals' empty p shells aren't projected on, so their neighbours' counts and shares take in part of that weight.", "These states are calculated without spin–orbit coupling, which would split Sb 5p."], "values": {"filled_shells": {"Pd 4d": {"electrons_per_atom": 9.4, "centre_eV": -3.29, "lower_mark_eV": -5.4, "upper_mark_eV": -1.7}, "Ag 4d": {"electrons_per_atom": 9.9, "centre_eV": -4.85, "lower_mark_eV": -5.9, "upper_mark_eV": -3.3}, "Sb 5s": {"electrons_per_atom": 1.7, "centre_eV": -9.81, "lower_mark_eV": -11.3, "upper_mark_eV": -2.1}, "Sb 5p": {"electrons_per_atom": 3.4, "centre_eV": -4.1, "lower_mark_eV": -6.4, "upper_mark_eV": -0.9}}, "states_at_the_fermi_level_per_eV_per_atom": 0.21, "mean_states_per_eV_per_atom_in_ranges_from_the_fermi_level": {"−1.5 to 0 eV": 0.44, "−0.3 to 0 eV": 0.26, "0 to 0.3 eV": 0.22, "0 to 1.5 eV": 0.34}, "shares_at_the_fermi_level_percent": {"Sb 5p": 36, "Pd 4d": 35, "Sb 5s": 7, "Ag 4d": 3, "the rest": 19}, "states_at_the_fermi_level_per_eV_per_atom_of_its_element": {"Pd 4d": 0.17, "Ag 4d": 0.023, "Sb 5s": 0.052, "Sb 5p": 0.26}}, "structure": {"cell": {"a": 4.594, "c": 20.971}, "sites": [["Pd", "3a", 0, 0, 0], ["Pd", "6c", 0, 0, 0.2735], ["Ag", "6c", 0, 0, 0.1383], ["Sb", "6c", 0, 0, 0.404]], "relaxed_in": "r²SCAN", "starting_structure": "a calculated one from the Alexandria database"}, "ground_state": {"method": "r²SCAN", "program": "our DFT code", "energy_above_hull_meV_per_atom": 56, "magnetic_order": "none"}, "notes_on_the_results": {"notes": ["Within 1.5 eV of the Fermi level the density of states, per eV and atom and averaged over about 0.1 eV, is highest (0.65) at the lower end of that range. Within 1.5 eV of the Fermi level it is lowest (0.21) at the Fermi level."]}, "run_times": {"this_property": ["Our DFT code, r²SCAN single point with density of states (7 atoms, 9×9×9 k-mesh, 17×17×17 k-mesh for the density of states): 22 s on 16 vCPUs (AMD EPYC)."]}}